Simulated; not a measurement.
{"formula": "NaHoGeO4", "space_group": "Pnma", "property": "lattice thermal conductivity", "of": {"temperature_K": 300}, "method": {"name": "the phonons' Boltzmann equation with three-phonon, four-phonon and isotope scattering, and wave-like tunnelling between branches, on forces from r²SCAN", "program": "Our DFT code, phono3py 4.13 and FourPhonon 1.3, with our own scripts for the force constants", "known_error": "In our test of r²SCAN near 300 K on 44 crystals that are bonded in three dimensions, it lay typically 13% above single crystals' measured values and 50% above polycrystals', and one in ten was off by a factor of 2."}, "notes": ["The conductivity is a mean over directions, for the perfect lattice as it is at 0 K, whether or not that survives to this temperature.", "The force constants were fitted to the forces in 50 randomly displaced supercells, with Born charges found by perturbation theory in our DFT code with r²SCAN.", "The strongest bonds set the cubic forces' share, which says little of a loosely held atom.", "The carriers' medians are weighted by the heat that each mode carries, and that of the free path needn't be the product of the other two. These medians follow whichever modes still carry the heat, so more scattering can raise them.", "Branches are counted from the lowest at each wavevector.", "The phonons' mesh has 189 wavevectors, and a listed mode's share of the heat is that of all its equivalent wavevectors together. The modes nearest Γ also stand for the longer waves that the mesh misses, so their shares, and those of the lowest frequencies, depend on the mesh.", "Tunnelling between branches is in the conductivity, and is left out of the shares of the heat and of the medians.", "The 4f levels of Ho, which scatter phonons and hold heat in a real crystal, are left out.", "Wavevectors q are in the reciprocal axes of the conventional cell.", "Our tests of these vibrations against measurement had no crystal with a partly filled 4f shell in the core.", "The remaining notes are on the crystal's structure and ground state.", "Ho is calculated as trivalent, with its 4f electrons held in the core, so their moment and levels are left out. Its PAW file is pslibrary's, regenerated with an added f projector that was set by agreement with VASP.", "The gap in r²SCAN is usually too narrow, but the 4f levels that are left out, above all Pr's and Tb's, can really lie inside a wide gap, and make the real one narrower still."], "values": {"conductivity_W_per_m_K": 4.7, "conductivity_by_axis_W_per_m_K": {"a": 3.8, "b": 5.9, "c": 4.4}, "isotopically_pure_conductivity_W_per_m_K": 4.7, "conductivity_in_100_nm_grains_W_per_m_K": 3.1, "conductivity_by_axis_within_one_100_nm_grain_W_per_m_K": {"a": 2.5, "b": 4.0, "c": 2.8}, "frequency_below_which_heat_is_carried_in_100_nm_grains_cm-1": {"50%": 68, "90%": 179}, "percent_of_heat_by_the_lowest_three_branches_in_100_nm_grains": 55, "lattice_thermal_diffusivity_mm2_per_s": 2.0, "isochoric_heat_capacity_MJ_per_m3_K": 2.36, "heat_carriers": {"median_free_path_nm": 36, "median_speed_km_per_s": 2.6, "median_lifetime_ps": 13, "percent_of_heat_capacity_that_carries_half_the_heat": 0.79}, "frequency_below_which_heat_is_carried_cm-1": {"50%": 53, "90%": 130}, "percent_of_heat_by_frequency_cm-1": {"0 to 25": 8, "25 to 50": 38, "50 to 75": 26, "75 to 100": 12, "100 to 125": 6, "125 to 150": 2, "150 to 175": 2, "175 to 200": 1, "200 to 225": 1, "225 to 250": 1, "over 250": 5}, "percent_of_heat_by_branch": {"1": 29, "2": 27, "3": 12, "4": 7, "5": 6, "6": 2, "7 to 84": 18}, "modes_that_carry_the_most_heat": [{"branch": 1, "at": "q = (0, 1/7, 1/9)", "equivalent_wavevectors": 4, "frequency_cm-1": 30, "speed_km_per_s": 2.9, "lifetime_ps": 97, "percent_of_heat": 6.0}, {"branch": 1, "at": "q = (1/3, 1/7, 0)", "equivalent_wavevectors": 4, "frequency_cm-1": 36, "speed_km_per_s": 2.8, "lifetime_ps": 48, "percent_of_heat": 3.5}, {"branch": 3, "at": "q = (0, 1/7, 0)", "equivalent_wavevectors": 2, "frequency_cm-1": 39, "speed_km_per_s": 5.1, "lifetime_ps": 32, "percent_of_heat": 3.5}, {"branch": 2, "at": "q = (1/3, 0, 1/9)", "equivalent_wavevectors": 4, "frequency_cm-1": 35, "speed_km_per_s": 2.8, "lifetime_ps": 47, "percent_of_heat": 3.4}, {"branch": 1, "at": "q = (1/3, 1/7, 1/9)", "equivalent_wavevectors": 8, "frequency_cm-1": 40, "speed_km_per_s": 2.7, "lifetime_ps": 25, "percent_of_heat": 3.0}, {"branch": 2, "at": "q = (0, 1/7, 0)", "equivalent_wavevectors": 2, "frequency_cm-1": 23, "speed_km_per_s": 3.0, "lifetime_ps": 76, "percent_of_heat": 2.9}, {"branch": 2, "at": "q = (1/3, 1/7, 1/9)", "equivalent_wavevectors": 8, "frequency_cm-1": 42, "speed_km_per_s": 2.8, "lifetime_ps": 24, "percent_of_heat": 2.9}, {"branch": 3, "at": "q = (0, 0, 1/9)", "equivalent_wavevectors": 2, "frequency_cm-1": 38, "speed_km_per_s": 5.2, "lifetime_ps": 27, "percent_of_heat": 2.9}], "heat_capacity_weighted_anharmonic_linewidth_percent_of_frequency": 2.0, "cubic_forces_at_classical_thermal_displacements_percent_of_harmonic": 16, "four_phonon_percent_of_heat_carrying_phonons_scattering": 5, "tunnelling_percent_of_conductivity": 6}, "structure": {"cell": {"a": 11.363, "b": 6.406, "c": 5.252}, "sites": [["Na", "4a", 0, 0, 0], ["Ho", "4c", 0.2229, 0.25, 0.4959], ["Ge", "4c", 0.403, 0.25, 0.0552], ["O", "4c", 0.046, 0.25, 0.3247], ["O", "4c", 0.3897, 0.25, 0.7276], ["O", "8d", 0.1738, 0.5416, 0.7089]], "relaxed_in": "r²SCAN", "starting_structure": "a measured one from the Crystallography Open Database"}, "ground_state": {"method": "r²SCAN", "program": "our DFT code", "energy_above_hull_meV_per_atom": 0, "magnetic_order_without_4f_moments": "none"}, "notes_on_the_results": {"notes": ["The conductivity would be 5% higher without four-phonon scattering, and unchanged in the relaxation-time approximation.", "Our own correction for the longest sound waves, which phono3py's mesh samples poorly, gives 15% of the conductivity.", "The grains' walls are taken to scatter every phonon. The conductivity in grains includes 0.29 W/(m K) of tunnelling, which was calculated again with the walls' scattering added to the modes' widths. The values by axis within one grain include tunnelling.", "Tunnelling isn't calculated again for the mean values without four-phonon scattering and with one isotope of each element, but is held at 0.28 W/(m K).", "By the fitted force constants, the lowest optical mode at Γ is 62 cm⁻¹, moving the atoms mostly along b, with 75% of its kinetic energy on Ho and 15% on Ge; and the lowest mode of the waves that double the cell, at q = (1/2, 0, 0), is 41 cm⁻¹, moving the atoms mostly along b, with 58% of its kinetic energy on Ho, 20% on Ge and 16% on O. A mode can be low because its atoms are heavy, so these shares needn't show which atom is held most loosely.", "A separate calculation of its harmonic spectrum, by frozen waves, found no imaginary mode at its own wavevectors."]}, "run_times": {"this_property": ["Drawing of randomly displaced supercells: 3 s on 4 vCPUs (AMD EPYC).", "Our DFT code, r²SCAN single point, 50 runs: from 10 s (84 atoms, 4 k-points) to 40 s (140 atoms, 6 k-points) on 16 vCPUs, summing to 15 min.", "Our DFT code, r²SCAN single point, 4 runs (84 atoms, 2 k-points): 23 s each on 4 vCPUs (AMD EPYC), summing to 92 s.", "Our DFT code, r²SCAN DFPT permittivity and Born charges with their ground state (28 atoms, 24 k-points, 96-point k-mesh for the field's response in a reduced basis): 3.6 min on 16 vCPUs (AMD EPYC).", "phono3py and FourPhonon, phonon Boltzmann transport with three-phonon scattering and randomly sampled four-phonon processes, after a fit of force constants to given forces (28 atoms, 189 three-phonon q-points): 4.6 min on 16 vCPUs (AMD EPYC).", "Together these used 6.3 vCPU-hours."]}}